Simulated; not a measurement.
{"formula": "HoGa3", "space_group": "R-3m", "property": "optical response and colour of a metal", "method": {"name": "r²SCAN", "program": "our DFT code", "known_error": "In our tests on 21 metals, its reflectance near 633 nm missed the measured one by 4 percentage points in the median, but by 19 to 28 in copper, TiN and AuAl₂, and in an earlier test by 38 in VN."}, "notes": ["The spectrum is that of independent particles, without local fields or spin–orbit coupling. The free electrons' damping isn't calculated, but taken as 0.1 eV. The transitions between bands are smeared by 0.1 eV, and their lifetimes, which would smooth peaks and dips, are left out.", "A reflectance is a flat surface's at normal incidence, and the colour is that of its mirror reflection in daylight. They and ε are means over polarisations. The film is free-standing and has that mean ε, and the sunlight is AM1.5G. The sphere is far smaller than the wavelength, and a value for a range is a mean over photon energy.", "The 4f electrons of Ho are held in the core, so every transition from or to them is missing.", "The lowest plasmon is taken as the first energy at which ε₁ rises through zero with an ε₂ under 2, or under 5 if that zero is sharp. The strongest peak of energy loss can lie far higher. Over 8 eV ε₁ often grazes zero, so the plasmon can be many eV wide, and another zero could have counted. Its energy hasn't been tested against measurement.", "The remaining notes are on the crystal's structure and ground state.", "Ho is calculated as trivalent, with its 4f electrons held in the core, so their moment and levels are left out. Its PAW file is pslibrary's, regenerated with an added f projector that was set by agreement with VASP."], "caution": "The crystal's structure or ground state is in some doubt; see the notes after the results.", "values": {"unscreened_plasma_energy_of_free_electrons_eV": 4.21, "least_unscreened_plasma_energy_over_polarisations_eV": 3.89, "polarisation_of_plasmon_and_onset": "along c", "lowest_plasmon_eV": 14.35, "interband_onset_eV": null, "reflectance_percent": {"450 nm": 69, "550 nm": 70, "633 nm": 72, "650 nm": 72}, "permittivity_at_633_nm": {"ε1": -17, "ε2": 36}, "interband_ε2": {"0.5 eV": 113, "0.75 eV": 83, "1 eV": 54, "1.25 eV": 54, "1.5 eV": 49, "2 eV": 34, "3 eV": 16, "5 eV": 7.0}, "plasmonic_quality_−ε1/ε2_at_633_nm": 0.48, "colour_CIELAB": {"L*": 87, "a*": 1, "b*": 1, "C*": 1}, "sunlight_absorbed_by_an_opaque_piece_percent": 29, "daylight_through_a_10_nm_film_percent": 13, "width_of_hyperbolic_range_eV": 0.0, "absorption_of_a_small_sphere_in_water_um2_per_um3": {"400 to 700 nm": 9.5, "700 to 1350 nm": 2.8}, "mean_interband_ε2_from_800_to_2500_nm": 68}, "structure": {"cell": {"a": 6.088, "c": 34.95}, "sites": [["Ho", "3a", 0, 0, 0], ["Ho", "6c", 0, 0, 0.1292], ["Ho", "6c", 0, 0, 0.4005], ["Ga", "9e", 0.5, 0, 0], ["Ga", "18h", 0.1452, 0.8548, 0.7327], ["Ga", "18h", 0.1639, 0.8361, 0.1989]], "relaxed_in": "r²SCAN", "starting_structure": "a calculated one from the Materials Project"}, "ground_state": {"method": "r²SCAN", "program": "our DFT code", "energy_above_hull_meV_per_atom": 12, "magnetic_order_without_4f_moments": "none"}, "notes_on_the_results": {"notes": ["The free electrons' plasma energy is 4.21 eV (3.9 across c and 4.8 along c). The plasmon is given for light polarised along c, where the crystal conducts best. With the transitions between bands, the lowest plasmon lies at 14.35 eV, where that polarisation's ε₁ rises through zero and ε₂, with the free electrons' part, is 0.12.", "For light polarised along c, the ε₂ of the transitions between bands is already over 1 at 0.3 eV, the lowest energy that is looked at, so no onset is given. A clear window, in which it stays under 1 just above the plasmon, is looked for only where the plasmon lies under 5 eV.", "At 633 nm, depending on the polarisation, it reflects 71% across c and 73% along c, a contrast of 3 points by the unrounded values.", "The absorption of a small sphere of it in water has no strong, clear peak between 0.5 and 5 eV, but rises to 75 μm² per μm³ by 5 eV. The sphere's plasmon needs ε₁ near −3.5 and a small ε₂.", "The remaining notes are on the crystal's structure and ground state.", "The crystal lies 12 meV per atom above another structure of this formula, one from the Materials Project in space group P6_3/mmc."]}, "run_times": {"this_property": ["Our DFT code, r²SCAN single point with independent-particle optics (20 atoms, 196 k-points, 261 bands, k·p interpolation between the k-points): 89 s on 16 vCPUs (AMD EPYC)."]}}